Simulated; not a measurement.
{"fragment": "Ir(cyclo[CCHCHCHCH])(cod)", "formula": "IrC13H16", "abbreviations": {"cod": "1,5-cyclooctadiene, C8H12"}, "face": "Ir(100)", "about": "Part of a network of reactions for the thermal atomic layer deposition of Ir on itself. The slab was cut from the crystal at rev-vdW-DF2's lattice (a = 3.859 Å), and is 7.7 Å thick, with its lowest 60% of atoms held. In rev-vdW-DF2 its surface energy is 22% above that of the lowest face that was tried, (111). In rev-vdW-DF2's tests of this slab with Cl, CO and an adatom, a finer k-mesh than the energies' moved an energy of adsorption by up to 0.009 eV (0.5%), a wider cell (where the site was the same) by 0.02 eV (0.9%), and more held layers by 0.06 eV (3.3%), where the percentages are of those energies' mean size. This face is as it was cut. A real clean Ir(100) takes on a denser, nearly hexagonal top layer, which many adsorbates undo, and which wasn't calculated.", "method": "Plane-wave PAW DFT. rev-vdW-DF2 made the structures and vibrations, from starts that learned potentials proposed, and r²SCAN+rVV10, optB88-vdW and RPBE are single points on those structures. optB88-vdW is close kin to rev-vdW-DF2, so their agreement shows little, and RPBE has no dispersion, so it binds large fragments too weakly. A star marks what is adsorbed. Each fragment is alone in its cell on a clean face, where a film that grows is crowded and rough. Energies are electronic, with no zero-point energy unless they say so. The slab is Ir125, with its lowest 75 atoms held, in a cell of 1.86 nm² by 27.5 Å, with a dipole correction. Its k-mesh is 2×2 shifted for structures and 3×3 shifted for energies, which are extrapolated from a Gaussian smearing of 0.2 eV. Each energy had a search for lower electronic states. rev-vdW-DF2's also tested for a magnet, and the other methods have spin only where it found one. Free molecules and solids were relaxed in rev-vdW-DF2 too, in cells and meshes of their own, and each method has one cutoff for them and the slab. Atoms count as bonded within 1.22 times the sum of their covalent radii plus 0.1 Å, and hollows of different stacking aren't told apart. Wavenumbers are with the slab held still, so by the reduced mass the stretch of a bond to one of its atoms is too low, by up to about half where that atom is much the lighter.", "search": "The learned potential PET-MAD relaxed 112 starts, which were made by docking it at random sites. It then tried 96 changes to the lowest. Another learned potential relaxed 144 more starts. DFT relaxed 4 of the proposed structures.", "known_errors": ["Against 9 binding energies of H, O and small molecules on Ru, Rh and Ir, derived from measurements, the mean absolute error was 0.33 eV (29% of the mean size) in rev-vdW-DF2, 0.49 (43%) in r²SCAN+rVV10, 0.33 (29%) in optB88-vdW and 0.29 (25%) in RPBE. In rev-vdW-DF2, all of them were too strong. RPBE's error is mostly that of NH₃ and two alkanes, which it binds too weakly or not at all. In rev-vdW-DF2, 7 differences between them of over 0.2 eV (0.61 on average) were 25% off, and 100% had the right sign. So rev-vdW-DF2 missed our pass mark (0.2 eV and 25%, with differences under 50% off and 85% right in sign). Trends between faces are barely tested. No measured case had a halogen, a precursor or a large ligand, or was on Mo or a compound.", "In all 26 whole reactions that were checked against tabulated enthalpies (of metal halides, carbonyls and RuO₄), all four methods put the way from the gaseous precursor to the film too far uphill, by a mean 1.6 to 1.9 eV a molecule (47% to 57% of the mean size). Their spread doesn't show this error, and how it's shared among the steps is unknown.", "A random 75 early fragments were searched again, about three times as hard and from another seed. In rev-vdW-DF2 that found a state over 0.1 eV lower (3% of a mean formation energy) in 6 of them, by at most 0.8 eV. The larger ones among them had had about 50 to 65 starts on PET-MAD, where later ones have 112."], "first_starts_that_became_something_else_on_PET-MAD": {"Ir(cyclo[CCCHCHCH])(cod)* + H*": 14, "Ir(cyclo[CCH2CH2CHCHCH2CH2CH])(cyclo[CCHCHCHCH])* + H*": 3, "IrH(cyclo[CCH2CH2CHCHCH2CH2CH])(cyclo[CCHCHCHCH])*": 2, "Ir(cyclo[CCHCCHCH])(cod)* + H*": 2, "others": 8}, "formation_energy_eV": {"reaction": "Ir(solid) + 13 CH4(g) → Ir(cyclo[CCHCHCHCH])(cod)* + 18 H2(g)", "rev-vdW-DF2": 9.53, "r²SCAN+rVV10": 10.62, "optB88-vdW": 9.62, "RPBE": 13.95, "range": "4.42 eV, 40% of their mean size (1.09 eV without RPBE)", "signs": "agree"}, "in_rev-vdW-DF2": {"bonded": "Ir to 4 Ir; C to 1 Ir (×5)", "bonds_to_the_slab_Å": {"Ir1–Ir(s)": [2.63, 2.72, 2.75, 2.86], "C22–Ir(s)": [2.05], "C23–Ir(s)": [2.19], "C25–Ir(s)": [2.46], "C27–Ir(s)": [2.28], "C29–Ir(s)": [2.18]}, "own_bonds_Å": {"Ir1–C2": 2.21, "Ir1–C4": 2.2, "C2–C4": 1.42, "C4–C6": 1.51, "C6–C9": 1.54, "Ir1–C12": 2.21, "C9–C12": 1.52, "Ir1–C14": 2.19, "C12–C14": 1.42, "C14–C16": 1.51, "C2–C19": 1.52, "C16–C19": 1.54, "Ir1–C22": 2.19, "C22–C23": 1.49, "C23–C25": 1.45, "C25–C27": 1.45, "C22–C29": 1.51, "C27–C29": 1.49}, "bader_charge_e": 0.07, "bader_charges_e": {"Ir1": 0.34, "C2": -0.08, "C4": -0.08, "C6": 0.05, "C9": 0.05, "C12": -0.09, "C14": -0.08, "C16": 0.06, "C19": 0.05, "C22": -0.2, "C23": -0.1, "C25": -0.1, "C27": -0.1, "C29": -0.1}, "work_function_eV": {"clean": 5.81, "with_it": 4.65}, "d_band_centre_of_the_bonded_atoms_when_clean_eV": -2.03, "largest_move_of_a_slab_atom_Å": 0.11, "wavenumbers_cm-1": "50 57 64 88 88 102 118 172 184 208 223 240 250 260 294 328 364 371 437 457 464 494 555 578 641 674 681 742 751 774 780 782 797 819 820 831 856 865 874 879 920 931 961 967 978 981 990 999 1028 1053 1072 1079 1146 1162 1171 1183 1199 1219 1231 1235 1281 1285 1290 1311 1315 1321 1349 1353 1409 1420 1438 1440 1446 1463 2897 2907 2934 2945 2952 2960 2981 2989 2991 3003 3016 3024 3047 3071 3084 3120", "poses_and_their_eV_above_it_on_the_structures_mesh": [["Ir to 4 Ir; C to 1 Ir (×5)", 0.0], ["Ir to 4 Ir; C to 1 Ir (×6); H to 1 Ir", 0.23], ["Ir to 4 Ir; C to 2 Ir; C to 1 Ir (×4)", 0.24]], "structure_Å": "Ir1 0.00 0.00 1.94; C2 -0.98 -0.86 3.72; H3 -2.04 -0.98 3.48; C4 -0.12 -1.84 3.15; H5 -0.61 -2.62 2.56; C6 1.22 -2.23 3.71; H7 1.09 -2.90 4.57; H8 1.74 -2.82 2.93; C9 2.10 -1.02 4.07; H10 1.97 -0.74 5.13; H11 3.16 -1.29 3.95; C12 1.81 0.19 3.20; H13 2.63 0.49 2.54; C14 0.88 1.22 3.54; H15 1.10 2.21 3.12; C16 0.03 1.22 4.78; H17 -0.73 2.02 4.68; H18 0.64 1.50 5.66; C19 -0.69 -0.12 5.02; H20 -1.63 0.05 5.55; H21 -0.09 -0.77 5.67; C22 -1.61 1.49 1.93; C23 -3.06 1.18 2.08; H24 -3.41 0.26 2.55; C25 -3.81 2.41 2.17; H26 -4.82 2.48 2.56; C27 -2.90 3.54 2.11; H28 -3.10 4.47 2.64; C29 -1.51 3.00 2.01; H30 -0.72 3.46 2.60; Ir(s) -1.21 -1.57 0.03; Ir(s) -1.22 1.18 -0.06; Ir(s) 1.50 -1.53 0.06; Ir(s) 1.54 1.17 0.02; Ir(s) -3.95 1.12 0.07; Ir(s) -3.93 3.91 0.10; Ir(s) -1.18 3.88 0.04"}, "notes_on_the_results": {"doubts": ["It has a ring that lies on the slab, and holds its Ir by only one carbon, so it's well on the way to splitting."]}, "run_times": ["a search for a fragment's poses with the learned potential PET-MAD (155 atoms): 1,879 s on 16 vCPUs (AMD EPYC).", "relaxations with a learned potential, and not DFT (155 atoms): 45 s on one shared H100.", "rev-vdW-DF2 relaxation of a slab, 5 runs (125 to 155 atoms): 186 to 2,880 s each on 16 vCPUs (AMD EPYC, Intel Xeon).", "a run of the DFT code that needed more memory, 2 runs (125 to 155 atoms): 365 to 528 s each on 16 vCPUs (Intel Xeon).", "rev-vdW-DF2 single point on a slab, with a search for lower electronic states, 2 runs (125 to 155 atoms): 441 to 1,316 s each on 32 vCPUs (AMD EPYC, Intel Xeon).", "r²SCAN+rVV10 single point on a slab, with a search for lower electronic states, 2 runs (125 to 155 atoms): 524 to 960 s each on 16 vCPUs (AMD EPYC, Intel Xeon).", "optB88-vdW single point on a slab, with a search for lower electronic states, 2 runs (125 to 155 atoms): 178 to 260 s each on 16 vCPUs (AMD EPYC, Intel Xeon).", "RPBE single point on a slab, with a search for lower electronic states, 2 runs (125 to 155 atoms): 165 to 212 s each on 16 vCPUs (AMD EPYC).", "rev-vdW-DF2 single point on a slab, with a search for lower electronic states (125 atoms): 92 s on 16 vCPUs (AMD EPYC).", "rev-vdW-DF2 force constants of an adsorbate by finite differences in the DFT code, 5 runs (155 atoms): 1,617 to 3,387 s each on 16 vCPUs (AMD EPYC, Intel Xeon)."]}